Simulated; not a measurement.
{"formula": "YScPdZn", "space_group": "F-43m", "property": "relaxed structure and formation energy", "method": {"name": "r²SCAN", "program": "dft", "known_error": "On alloys and other crystals with few anions or none in our tests, it missed measured formation enthalpies by 0.05 eV per atom and volumes by 1.5% on average. Its competing phases and elements may have used any of our builds. Put on one zero, their energies agreed within 0.13 meV per atom in nine of ten, but about one magnetic run in fifty ended in another state."}, "notes": ["A learned potential took the relaxation's first steps, and DFT finished it. No distortion of lower symmetry was looked for, except any that an order of spins or orbitals brings, so the crystal may be unstable against one.", "The hull is built from a list of measured and predicted phases of these elements, in the same method. Most of those were relaxed by a learned potential and then loosely by DFT, which in a few left the potential's cell as it was.", "In our tests the cohesive energies of 22 transition metals missed by 0.4 eV per atom on average, and a compound carries its elements' errors in proportion.", "The states at the Fermi level are averaged over about 0.1 eV.", "Our list of phases has no other structure of this formula, so none was compared."], "values": {"formation_energy_eV_per_atom": -0.609, "energy_above_hull_meV_per_atom": 55, "cohesive_energy_eV_per_atom": 4.04, "band_gap_eV": 0.0, "states_at_fermi_level_per_eV_per_atom": 0.56, "unenhanced_sommerfeld_coefficient_mJ_per_K2_per_mol_of_atoms": 1.31, "density_g_per_cm3": 6.3, "volume_Å3_per_atom": 20.13, "magnetic_order": "none", "dimensions_of_bonding": 3, "is_polar": false, "nearest_neighbours_Å": {"Sc–Pd": 2.97, "Y–Pd": 2.97, "Y–Zn": 2.97}, "neighbours": {"Y": "4 Pd at 2.97 Å, 4 Zn at 2.97 Å and 6 Sc at 3.43 Å", "Sc": "4 Pd at 2.97 Å, 4 Zn at 2.97 Å and 6 Y at 3.43 Å", "Pd": "4 Y at 2.97 Å, 4 Sc at 2.97 Å and 6 Zn at 3.43 Å", "Zn": "4 Y at 2.97 Å, 4 Sc at 2.97 Å and 6 Pd at 3.43 Å"}, "lowest_mixture_of_other_formulas": [{"formula": "YPd", "space_group": "Cmcm", "share_of_atoms": 0.5, "formation_energy_eV_per_atom": -0.921, "structure_is_from": "the Materials Project"}, {"formula": "ScZn", "space_group": "Pm-3m", "share_of_atoms": 0.5, "formation_energy_eV_per_atom": -0.407, "structure_is_from": "the Materials Project"}], "energy_above_that_mixture_meV_per_atom": 55}, "structure": {"cell": {"a": 6.855}, "sites": [["Y", "4a", 0, 0, 0], ["Sc", "4b", 0.5, 0.5, 0.5], ["Pd", "4c", 0.25, 0.25, 0.25], ["Zn", "4d", 0.75, 0.75, 0.75]], "relaxed_in": "r²SCAN", "before_relaxation": {"source": "a calculated one from the Alexandria database", "space_group": "F-43m", "cell": {"a": 6.895}, "sites": [["Y", "4a", 0, 0, 0], ["Sc", "4b", 0.5, 0.5, 0.5], ["Pd", "4c", 0.25, 0.25, 0.25], ["Zn", "4d", 0.75, 0.75, 0.75]]}}, "notes_on_the_results": {"notes": ["The formation energy is relative to hcp Y (ferromagnetic in r²SCAN, unlike the real metal; the moments lower that metal by about 40 meV per Y atom), hcp Sc (ferromagnetic in r²SCAN, unlike the real metal; the moments lower that metal by about 40 meV per Sc atom), fcc Pd (ferromagnetic in r²SCAN, unlike the real metal; the moments lower that metal by about 10 meV per Pd atom) and hcp Zn.", "No lower state came from starting with parallel or opposed spins."]}, "run_times": {"relaxation_and_ground_state": ["The learned potential PET-MAD, first guess at the structure, which DFT may not use (4 atoms): 10 s on 4 vCPUs (Intel Xeon).", "r²SCAN single point, 8 runs: from 5 s (4 atoms, 8×8×8 k-mesh, light settings) to 39 s (8 atoms, 256 k-points, spin-polarised, light settings) on 4 vCPUs (Intel Xeon), summing to 1.9 min.", "r²SCAN relaxation, 2 runs (4 atoms, 4 steps): 9 s (8×8×8 k-mesh) and 43 s (14×14×14 k-mesh) on 4 vCPUs (Intel Xeon).", "r²SCAN single point with band energies (4 atoms, 8×8×8 k-mesh, bands at 108 k-points): 13 s on 4 vCPUs (Intel Xeon).", "Together these used 13 vCPU-minutes."]}}